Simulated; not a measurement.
{"compound": "Rh(C6H10)(C5H5)", "formula": "C11H15Rh", "g_per_mol": 250.1, "ligands_with_charges_guessed_from_their_bond_lengths": {"C6H10": "C=C(C)C(=C)C, bound by 4 C in the start", "C5H5": "c1cc[cH-]c1, bound by 5 C in the start"}, "crystal": "This packing is hypothetical. The start is the measured structure of Co(C6H10)(C5H5) (at 150 K, Hamilton et al., 2016, doi:10.1021/acs.inorgchem.6b01146; COD 4348384), with its Co replaced by Rh. A real crystal of the compound, if there is one, may pack or join in another way, which would probably make it less volatile. As it's used here, it's in P2_1/c and is made of molecules, with 4 C11H15Rh in a primitive cell.", "method": "Plane-wave PAW DFT in VASP 6.6.1, at 520 eV, without spin–orbit coupling. rev-vdW-DF2 relaxed the crystal, with its cell and in its starting symmetry unless a mode at Γ proved clearly unstable, and the free molecule. r²SCAN-D4, r²SCAN+rVV10 and, in all but the dearest crystals, PBE0-D4 are single points on those structures. The compound is taken to stay this crystal and to evaporate whole: melting, other crystal forms, the loss of a ligand and decomposition weren't calculated, so a value doesn't show that it can be sublimed. Each molecule is in a cube that keeps it over 9 Å from its images, with a dipole correction. The crystal's k-mesh is 2×2×2 for its energies, in a primitive cell of 7.8×11.5×10.9 Å, and repeats over at least 10.5 Å for its relaxation. PBE0's exact exchange is cut off at 7 Å in both phases. No larger or smaller molecule was tried in the vapour. Its vibrations weren't calculated, so it has no vapour pressure, and the crystal's stability is untested.", "known_errors": ["In a check against measurements, rev-vdW-DF2 met our marks for enthalpies and temperatures, but missed our mark for changes between like compounds. They're mostly halides, carbonyls, cyclopentadienyls and β-diketonates, with no amide or alkoxide. Some vibrations, single points and gases' shapes were redone after its first scores.", "On 69 measured crystals the enthalpy's mean error was 13% in rev-vdW-DF2, 13% in r²SCAN-D4, 19% in r²SCAN+rVV10 and 11% in PBE0-D4, with biases of +8%, +3%, +17% and +3%. Part of that is the measurements', as two of one compound differ by 13% on average, in the 39 that have several. In rev-vdW-DF2 the change between 92 like pairs was off by 14 kJ/mol (81% of its mean size), with the right sign in 40 of the 53 changes of 10 kJ/mol or more.", "On 29, the kelvins at which a measured pressure is reached were off by 8%, 12%, 8% and 12%, in that order of methods, and the pressures by a mean 1.0, 1.6, 1.0 and 1.7 powers of ten. For the 16 metal-organics, hypothetical packings included, log10 of the calculated pressure over the measured one averaged +1.2, +1.9, +0.1 and +2.4, and 9 M(acac)3's entropies of sublimation were 12 to 20% too high, which r²SCAN+rVV10's high enthalpies offset.", "Hypothetical packings were off by 24% in 25 enthalpies and 15% in 6 temperatures, in rev-vdW-DF2. The worst temperature, ZrBr4's, was off by -44%.", "A second DFT program, our DFT code, repeated 44 early crystals' static energies on the same structures. It differed by a mean 1.5% in r²SCAN+rVV10, but was always lower in rev-vdW-DF2: by 4 to 7% for compounds with carbon, and by up to 18% for halides.", "In small crystals, 680 eV (six tested) or finer grids (five) moved the static energies by 0.6% at most. Another 3 Å on the least vacuum and the mesh's least repeat (eleven) moved them by up to 0.3%, or 2% in SbI3. A larger cell for the vibrations moved six crystals' entropies by up to 1.6%, and their lowest optical modes by up to 7%, but in 39 whose first cell had forces of over 0.04 eV/Å it moved the entropy by up to 6%, and in 17 of those a low mode by 10 to 58%. ", "For a random 30 early molecules of over 35 atoms, a longer search of the gas's shapes, from another seed, gained at most 0.6 kJ/mol (0.3% of the static energy). "], "spin": {"net_unpaired_electrons": "0", "about": "No other spin of the crystal's own molecule was calculated."}, "sublimation": [{"change": "Rh(C6H10)(C5H5), crystal → Rh(C6H10)(C5H5), gas", "static_energy_kJ_per_mol": {"rev-vdW-DF2": 90.1, "r²SCAN-D4": 85.1, "r²SCAN+rVV10": 94.9, "PBE0-D4": 84.7, "range": "10.2 kJ/mol, 11% of their mean size"}, "enthalpy_at_298_K_kJ_per_mol_guessed_as_2RT_less": {"rev-vdW-DF2": 85.1, "r²SCAN-D4": 80.2, "r²SCAN+rVV10": 89.9, "PBE0-D4": 79.7, "range": "10.2 kJ/mol, 12% of their mean size"}}], "parts_of_the_first_static_energy_kJ_per_mol": {"parting_the_rigid_molecules_in_rev-vdW-DF2": 91.8, "their_relaxing_in_the_gas_in_rev-vdW-DF2": -1.7, "the_D4_term_of_r²SCAN-D4": 54.1, "the_D4_term_of_PBE0-D4": 89.2}, "in_rev-vdW-DF2": {"mean_bonds_Å": {"relaxed_crystal": {"Rh–C": 2.186}, "gas": {"Rh–C": 2.185}}, "crystal": {"density_g_per_cm3": 1.715, "short_contacts_between_molecules_Å": {"C···H": 2.73, "H···H": 2.19, "C···C": 3.6, "Rh···C": 4.04}, "space_group": "P2_1/c", "hall_symbol": "-P 2ybc", "cell_Å_and_degrees": [11.533, 7.767, 10.948, 90.0, 98.875, 90.0], "fractional_sites": "Rh 0.7226 0.8315 0.6784; C 0.9813 0.8726 0.8370; C 0.7929 0.1450 0.8660; C 0.8849 0.8606 0.6092; C 0.7235 0.0982 0.6336; C 0.6874 0.5539 0.7090; C 0.6208 0.6079 0.5926; C 0.6458 0.6472 0.8062; C 0.5412 0.7383 0.6185; C 0.5574 0.7640 0.7506; C 0.8930 0.9346 0.7308; C 0.8051 0.0633 0.7442; H 0.0628 0.9496 0.8433; H 0.0053 0.7375 0.8235; H 0.9493 0.8828 0.9262; H 0.8151 0.0566 0.9448; H 0.7024 0.1906 0.8648; H 0.8518 0.2579 0.8835; H 0.8747 0.9410 0.5258; H 0.9376 0.7449 0.6020; H 0.7540 0.1190 0.5450; H 0.6452 0.1721 0.6453; H 0.7546 0.4544 0.7203; H 0.6299 0.5577 0.5018; H 0.6777 0.6356 0.9050; H 0.4797 0.8085 0.5507; H 0.5091 0.8563 0.7984"}, "gas": {"Rh(C6H10)(C5H5)": {"search": "The learned potential OrbMol-v2 relaxed 16 shaken starts, with any groups turned, and no other isomer tried. DFT relaxed the shape that it has in the crystal's start, and the potential's lowest. They ended within 0.3 kJ/mol. One ring was then turned halfway to its next atom and it was relaxed again, which gained under 0.3 kJ/mol, if anything.", "ligand_atoms_at_bonding_distance": "Rh has 9 C", "dipole_D": 1.09, "structure_Å": "Rh -0.086 -0.032 -0.274; C 1.408 -1.487 2.191; C 2.015 1.486 1.651; C 1.235 -1.699 -0.368; C 1.759 0.869 -0.834; C -2.098 -0.877 -0.612; C -1.816 0.071 -1.651; C -2.165 -0.179 0.640; C -1.644 1.345 -1.015; C -1.885 1.194 0.391; C 1.506 -0.910 0.806; C 1.791 0.484 0.552; H 2.407 -1.796 2.547; H 0.769 -2.382 2.188; H 1.002 -0.775 2.923; H 1.420 1.275 2.550; H 1.766 2.498 1.301; H 3.079 1.493 1.949; H 1.873 -1.639 -1.253; H 0.810 -2.694 -0.199; H 2.264 0.276 -1.602; H 1.757 1.944 -1.042; H -2.267 -1.942 -0.754; H -1.748 -0.137 -2.715; H -2.383 -0.626 1.607; H -1.406 2.278 -1.521; H -1.849 1.988 1.132"}}}, "run_times": ["r²SCAN single point on a molecule, to choose its spin, in VASP (27 atoms): 83 s on 16 vCPUs (AMD EPYC).", "rev-vdW-DF2 relaxation of a crystal and its cell in VASP (108 atoms): 818 s on 16 vCPUs (AMD EPYC).", "single points on a crystal, up to r²SCAN+rVV10, in VASP (108 atoms): 322 s on 16 vCPUs (Intel Xeon).", "single points on a crystal, up to PBE0, in VASP (108 atoms): 3,672 s on 16 vCPUs (AMD EPYC).", "rev-vdW-DF2 single point on a molecule in its crystal's shape, in VASP (27 atoms): 93 s on 16 vCPUs (Intel Xeon).", "a search of a molecule's shapes, with the learned potential OrbMol-v2 (27 atoms): 40 s on 8 vCPUs (Intel Xeon).", "rev-vdW-DF2 relaxation of a molecule in VASP, 3 runs (27 atoms): 475 to 1,035 s each on 16 vCPUs (AMD EPYC).", "single points on a molecule, up to r²SCAN+rVV10, in VASP (27 atoms): 218 s on 16 vCPUs (AMD EPYC).", "single points on a molecule, up to PBE0, in VASP (27 atoms): 104 s on 16 vCPUs (Intel Xeon)."]}